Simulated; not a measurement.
{"formula": "Mn2Pd3Zn", "space_group": "P2/m", "property": "relaxed structure and formation energy", "method": {"name": "r²SCAN", "program": "dft", "known_error": "On magnetic metals in our tests, it missed measured formation enthalpies by 0.08 eV per atom and volumes by 2% on average. Its competing phases and elements may have used any of our builds. Put on one zero, their energies agreed within 0.13 meV per atom in nine of ten, but about one magnetic run in fifty ended in another state."}, "notes": ["A learned potential took the relaxation's first steps, and DFT finished it. No distortion of lower symmetry was looked for, except any that an order of spins or orbitals brings, so the crystal may be unstable against one.", "The hull is built from a list of measured and predicted phases of these elements, in the same method. Most of those were relaxed by a learned potential and then loosely by DFT, which in a few left the potential's cell as it was.", "In our tests the cohesive energies of 22 transition metals missed by 0.4 eV per atom on average, and a compound carries its elements' errors in proportion.", "The states at the Fermi level are averaged over about 0.1 eV.", "A label such as Pd1 counts that element's sites, in the structure's order.", "The formation energy is relative to antiferromagnetic δ-Mn (lower in r²SCAN than its usual form), fcc Pd (ferromagnetic in r²SCAN, unlike the real metal; the moments lower that metal by about 10 meV per Pd atom) and hcp Zn.", "Our list of phases has no other structure of this formula, so none was compared.", "r²SCAN can give a metal moments that are too large, or that the real one lacks, and can choose the wrong order.", "r²SCAN's large moments on Mn made several metals' volumes over 5% too large in our tests."], "values": {"formation_energy_eV_per_atom": -0.55, "energy_above_hull_meV_per_atom": 12, "cohesive_energy_eV_per_atom": 3.92, "band_gap_eV": 0.0, "states_at_fermi_level_per_eV_per_atom": 0.14, "unenhanced_sommerfeld_coefficient_mJ_per_K2_per_mol_of_atoms": 0.33, "density_g_per_cm3": 9.46, "volume_Å3_per_atom": 14.47, "magnetic_order": "antiferromagnetic", "kind_of_order_is_decided_in_this_method": true, "net_moment_μB_per_formula_unit": 0.0, "dimensions_of_bonding": 3, "is_polar": false, "nearest_neighbours_Å": {"Pd–Zn": 2.64, "Mn–Pd": 2.68}, "neighbours": {"Mn": "8 Pd (2 at 2.68, 4 at 2.70 and 2 at 2.71 Å), 3 Mn (1 at 2.76 and 2 at 2.87 Å) and 1 Zn at 2.94 Å [cuboctahedron]", "Pd1": "4 Zn at 2.69 Å, 4 Mn at 2.71 Å and 4 Pd (2 at 2.87 and 2 at 2.88 Å) [cuboctahedron]", "Pd2": "2 Zn at 2.64 Å, 6 Mn (2 at 2.68 and 4 at 2.70 Å) and 4 Pd (2 at 2.87 and 2 at 2.88 Å) [cuboctahedron]", "Zn": "8 Pd (4 at 2.64 and 4 at 2.69 Å), 2 Zn at 2.87 Å and 2 Mn at 2.94 Å [cuboctahedron]"}, "lowest_mixture_of_other_formulas": [{"formula": "MnPd", "space_group": "P4/mmm", "share_of_atoms": 0.667, "formation_energy_eV_per_atom": -0.544, "structure_is_from": "the Materials Project"}, {"formula": "PdZn", "space_group": "P4/mmm", "share_of_atoms": 0.333, "formation_energy_eV_per_atom": -0.596, "structure_is_from": "the Materials Project"}], "energy_above_that_mixture_meV_per_atom": 12}, "structure": {"cell": {"a": 4.547, "b": 2.866, "c": 6.73, "beta": 98.05}, "sites": [["Mn", "2m", 0.1584, 0, 0.3395], ["Pd", "1b", 0, 0.5, 0], ["Pd", "2n", 0.3468, 0.5, 0.6731], ["Zn", "1d", 0.5, 0, 0]], "relaxed_in": "r²SCAN", "before_relaxation": {"source": "a calculated one from the Alexandria database", "space_group": "Cmmm", "cell": {"a": 4.187, "b": 12.49, "c": 3.417}, "sites": [["Mn", "4i", 0, 0.3335, 0], ["Pd", "2c", 0.5, 0, 0.5], ["Pd", "4j", 0, 0.1658, 0.5], ["Zn", "2a", 0, 0, 0]]}}, "notes_on_the_results": {"notes": ["The crystal's relaxation began in space group Cmmm with 6 atoms in the primitive cell, and didn't keep that symmetry.", "Its electrons could fill whole bands, but these overlap the next by at least 0.84 eV."]}, "run_times": {"relaxation_and_ground_state": ["The learned potential PET-OMat, first guess at the structure, which DFT may not use (6 atoms): 7 s on 4 vCPUs (Intel Xeon).", "r²SCAN single point, 16 runs (spin-polarised): from 9 s (6 atoms, 96 k-points) to 43 s (12 atoms, 240 k-points, light settings) on 4 vCPUs (AMD EPYC), summing to 6.2 min.", "r²SCAN single point, 19 runs (12 atoms, spin-polarised): from 7 s (240 k-points, light settings) to 37 s (486 k-points) on 16 vCPUs (AMD EPYC), summing to 4.2 min.", "r²SCAN relaxation, 7 runs (spin-polarised): from 12 s (6 atoms, 432 k-points, 6 steps) to 46 s (12 atoms, 243 k-points, 11 steps) on 16 vCPUs (AMD EPYC), summing to 3.1 min.", "r²SCAN single point with band energies (12 atoms, 486 k-points, bands at 320 k-points, spin-polarised): 39 s on 16 vCPUs (AMD EPYC).", "Together these used 2.5 vCPU-hours."]}}